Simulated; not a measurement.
{"material": "amorphous SiO₂/largely crystalline HfO₂ with an oxide layer of 75% Ta and 25% Al", "family": "dipole layers between amorphous silica and largely crystalline hafnia", "design": {"dopant": "Al", "codopant": "Ta", "share": 75}, "added_cations_1e14_per_cm2": {"Al": 1.81, "Ta": 5.44}, "method": "Learned potentials made this structure. NEP89 quenched the two films, and PET-MAD relaxed them, and then, with every mass set to 25 u, melted the middle of the stack at 5000 K, held it at 3200 K for 4.5 ps, cooled it to 1400 K in 9 ps and then to 100 K, and relaxed it. r²SCAN at 500 eV (PAW, Γ point, dipole correction) then relaxed it for up to 12 steps, towards 0.12 eV/Å. Atoms tagged 0 stayed where the potentials put them, and those tagged 2 moved as one body. The undoped stacks' and crystalline oxides' values were calculated beforehand in the DFT code, with the same PAW files. A threshold shift is the vacuum step of a blank, which is the same stack with a layer of HfO₂, less this stack's.", "check_against_measurements": "This method missed its check: for six elements, differences between mean shifts were 0.32 V off, where 0.25 was allowed and predicting no change gives 0.44. That supports a large change's direction, and not its size. The other quantities are unchecked. Measured with Al alone, in other stacks: +40 mV for each 10¹⁴/cm² (Suarez-Segovia et al., IEEE Electron Device Letters), and +0.12 V for 0.56 nm of its oxide (Zheng et al., IEEE Transactions on Electron Devices, 2022).", "limits": "There is no silicon channel, gate metal or fixed charge, and the layer was put at the interface by hand. The potentials have no explicit long-range electrostatics. PET-MAD's energies favour large dipoles more than r²SCAN's do, so it probably exaggerates differences between layers. The slab's free faces can set its gap. The melt's height is fixed by an assumed volume for each oxide, which the added thickness mostly repeats.", "note": "This is one small glass. Its step scatters from glass to glass by 0.6 to 1.2 V, depending on the layer, so only the mean of many is a prediction. A state's shares are as the DFT code divides it among the atoms, and another division would give other shares.", "zero_of_the_shifts": "The blank only adds HfO₂ to HfO₂, which should shift nothing, yet its vacuum step lies 0.26 ± 0.05 V from that of the stack with no layer, for an unknown cause. So the zero of these shifts is unsure by about that much, and those from the blank were mostly more negative than the measured ones.", "threshold_shift_of_all_cells_V": {"mean": 0.017, "standard_error": 0.079, "cells": 126, "mean_from_the_stack_with_no_layer": 0.278}, "r2SCAN": {"vacuum_step_hafnia_less_silica_eV": -3.305, "slab_gap_eV": 0.753, "highest_filled_state_shares": {"Si": 0.06, "O": 0.94, "Hf": 0.0, "Ta": 0.0, "Al": 0.0}, "lowest_empty_state_shares": {"Si": 0.01, "O": 0.39, "Hf": 0.06, "Ta": 0.54, "Al": 0.0}, "threshold_shift_V": 1.213, "largest_force_left_eV_per_angstrom": 0.24, "dopants": {"Al": {"effective_coordination_number": 3.53, "oxygen_bond_angstrom": 1.741, "share_of_its_oxygens_on_Si": 0.57, "share_of_its_oxygens_on_Hf": 0.29}, "Ta": {"effective_coordination_number": 4.45, "oxygen_bond_angstrom": 1.898, "share_of_its_oxygens_on_Si": 0.25, "share_of_its_oxygens_on_Hf": 0.54}}, "Si_O_Si_bridges": 43, "oxygens_on_one_Si": 10, "O_O_bonds": 0}, "structure_from_the_learned_potentials": {"cell_angstrom": [10.5, 10.5, 29.0], "elements": "Si O Si Si Si O O O O Si O O Si O O O O O Si O O Si O O Si Si O Si O Si O O O O Si O O Si O Si O O O Si Si O Si Si Si O Si O O O Si O O O O O O O O Si O O O O O Si O O O Hf Hf Hf Hf Hf Hf O Hf O Hf O O O O O Hf Hf O O O O Hf O O O Hf O O O O O Hf O O O O Hf Hf Hf Hf O O O O O O O O Hf O Hf O O O Hf O O O O Hf O O O O Hf O Hf O O Hf O O O Ta O O O O O Ta O O O O O O O O Al Ta Ta O Al O Ta O Ta", "tags": "11110110001110111110001100100110001001000111100100111100011001000011011112122121111121212221122221111212121121221211221111211221112211222222122211111111111111111111111111", "positions_angstrom": [[9.951, 9.736, 13.231], [7.464, 0.3, 11.472], [7.507, 9.194, 11.633], [2.232, 7.167, 9.273], [8.864, 7.868, 6.188], [8.51, 2.918, 14.967], [1.278, 5.911, 9.721], [5.533, 2.681, 6.525], [7.373, 4.471, 5.885], [2.384, 2.802, 8.741], [3.361, 9.24, 12.621], [9.503, 4.521, 10.26], [5.133, 4.975, 11.603], [10.433, 10.126, 8.416], [4.547, 10.232, 10.492], [8.737, 1.383, 9.547], [0.73, 9.596, 12.24], [3.344, 1.776, 9.539], [7.329, 7.56, 9.047], [9.747, 3.645, 5.236], [7.304, 3.575, 8.329], [9.928, 2.061, 5.616], [6.586, 5.405, 12.083], [9.528, 0.794, 13.577], [4.35, 5.27, 8.645], [6.373, 3.944, 7.036], [2.267, 8.244, 10.478], [0.784, 9.171, 7.404], [3.167, 4.187, 8.526], [2.419, 5.767, 12.756], [1.427, 4.694, 11.971], [6.188, 0.344, 5.506], [8.029, 0.079, 7.352], [1.421, 7.861, 8.089], [0.726, 4.592, 10.463], [2.064, 2.247, 7.277], [4.922, 0.519, 7.859], [7.481, 1.626, 10.559], [10.311, 8.581, 6.267], [8.949, 4.845, 6.018], [3.718, 6.763, 8.724], [1.684, 7.207, 12.813], [8.67, 8.907, 12.727], [8.481, 4.668, 8.859], [4.721, 0.918, 9.412], [1.906, 10.106, 6.721], [2.13, 1.106, 6.144], [8.705, 1.332, 14.876], [5.07, 1.144, 6.359], [5.334, 5.141, 7.376], [4.737, 9.888, 12.054], [6.008, 8.883, 12.236], [6.038, 1.739, 9.832], [7.694, 5.96, 9.38], [7.746, 10.481, 5.746], [3.649, 1.097, 5.56], [9.071, 6.394, 5.513], [5.11, 4.822, 10.007], [4.751, 3.555, 12.42], [9.815, 1.931, 7.245], [0.899, 1.515, 5.146], [4.915, 0.76, 12.963], [9.45, 4.824, 7.575], [9.256, 0.728, 8.184], [8.181, 7.773, 7.673], [7.981, 8.925, 5.306], [3.839, 5.91, 11.979], [7.687, 2.931, 11.437], [8.751, 1.072, 5.029], [2.0, 8.596, 12.022], [7.986, 8.408, 10.31], [1.136, 3.209, 9.712], [8.771, 0.627, 20.194], [7.071, 9.017, 23.542], [5.596, 7.541, 18.68], [8.821, 6.433, 22.443], [5.319, 1.182, 22.44], [3.581, 4.785, 19.742], [5.319, 6.431, 22.444], [5.239, 8.81, 20.244], [6.97, 4.566, 19.838], [3.062, 0.676, 18.051], [8.832, 1.914, 18.541], [7.411, 3.26, 17.916], [1.818, 10.312, 23.912], [8.65, 3.37, 20.122], [0.074, 5.025, 21.964], [1.884, 6.155, 20.235], [0.07, 9.02, 23.543], [1.819, 6.432, 22.448], [0.066, 10.274, 21.959], [1.897, 0.896, 20.314], [1.865, 3.63, 20.128], [3.568, 10.269, 21.956], [0.07, 3.768, 23.545], [7.071, 2.295, 22.153], [1.817, 2.618, 23.968], [5.33, 6.165, 20.235], [8.814, 7.046, 18.295], [2.928, 5.513, 14.344], [8.763, 5.989, 20.234], [8.821, 7.869, 23.97], [1.359, 2.34, 16.614], [5.319, 10.31, 23.913], [6.892, 10.11, 19.94], [0.071, 7.55, 22.153], [6.585, 8.312, 16.647], [1.968, 5.907, 16.673], [8.818, 10.311, 23.917], [3.738, 10.179, 19.807], [8.821, 1.182, 22.442], [3.57, 9.018, 23.541], [0.416, 9.864, 19.96], [1.82, 7.872, 23.971], [5.349, 0.895, 20.288], [4.754, 0.412, 15.724], [7.072, 10.268, 21.957], [3.569, 7.544, 22.155], [9.477, 0.905, 16.272], [6.984, 5.879, 18.178], [2.184, 8.845, 19.757], [6.881, 4.416, 16.369], [0.069, 2.302, 22.15], [1.804, 2.237, 18.607], [3.733, 6.757, 18.123], [7.071, 7.544, 22.154], [8.817, 5.06, 23.914], [1.561, 7.158, 18.53], [0.156, 0.415, 18.3], [10.472, 5.802, 18.306], [5.32, 2.618, 23.967], [3.566, 5.017, 21.961], [10.405, 4.567, 19.927], [5.202, 3.675, 19.776], [7.067, 5.018, 21.959], [3.569, 2.295, 22.153], [5.318, 5.059, 23.917], [3.568, 3.766, 23.544], [8.821, 2.619, 23.97], [1.817, 1.184, 22.439], [5.171, 5.558, 16.124], [5.32, 7.869, 23.968], [7.07, 3.766, 23.542], [1.82, 5.061, 23.924], [10.449, 3.058, 18.516], [3.772, 8.307, 15.599], [4.74, 2.413, 13.867], [1.679, 8.791, 17.193], [2.985, 3.832, 17.864], [5.932, 3.123, 15.057], [7.352, 0.401, 15.1], [7.505, 8.338, 19.198], [3.211, 10.028, 16.47], [9.43, 8.475, 16.996], [5.826, 7.948, 8.973], [4.788, 9.459, 17.942], [10.357, 9.13, 14.677], [3.139, 2.842, 14.699], [9.218, 4.941, 13.013], [7.233, 0.437, 18.006], [10.311, 8.105, 19.329], [9.349, 4.486, 14.627], [0.105, 9.785, 16.413], [3.604, 6.504, 15.936], [1.806, 0.136, 15.513], [8.105, 4.561, 11.82], [0.522, 4.317, 15.059], [2.033, 3.86, 15.943], [8.427, 5.405, 15.844], [6.355, 10.104, 16.514]]}, "structure_after_r2SCAN": {"cell_angstrom": [10.5, 10.5, 29.0], "elements": "Si O Si Si Si O O O O Si O O Si O O O O O Si O O Si O O Si Si O Si O Si O O O O Si O O Si O Si O O O Si Si O Si Si Si O Si O O O Si O O O O O O O O Si O O O O O Si O O O Hf Hf Hf Hf Hf Hf O Hf O Hf O O O O O Hf Hf O O O O Hf O O O Hf O O O O O Hf O O O O Hf Hf Hf Hf O O O O O O O O Hf O Hf O O O Hf O O O O Hf O O O O Hf O Hf O O Hf O O O Ta O O O O O Ta O O O O O O O O Al Ta Ta O Al O Ta O Ta", "tags": "11110110001110111110001100100110001001000111100100111100011001000011011112122121111121212221122221111212121121221211221111211221112211222222122211111111111111111111111111", "positions_angstrom": [[9.924, 9.287, 13.284], [7.558, 0.131, 11.49], [7.56, 9.016, 11.523], [2.201, 7.092, 9.236], [8.864, 7.868, 6.188], [8.592, 2.259, 15.276], [1.226, 5.823, 9.631], [5.533, 2.681, 6.525], [7.373, 4.471, 5.885], [2.384, 2.802, 8.741], [3.438, 8.967, 12.606], [9.459, 4.459, 10.315], [5.219, 4.875, 11.543], [10.433, 10.126, 8.416], [4.396, 10.104, 10.404], [8.729, 1.363, 9.555], [0.764, 9.277, 12.392], [3.355, 1.786, 9.556], [7.327, 7.555, 9.033], [9.747, 3.645, 5.236], [7.304, 3.575, 8.329], [9.928, 2.061, 5.616], [6.678, 5.244, 12.061], [9.599, 0.319, 13.777], [4.35, 5.27, 8.645], [6.373, 3.944, 7.036], [2.205, 8.034, 10.545], [0.784, 9.171, 7.404], [3.167, 4.187, 8.526], [2.492, 5.507, 12.697], [1.424, 4.561, 11.881], [6.188, 0.344, 5.506], [8.029, 0.079, 7.352], [1.421, 7.861, 8.089], [0.688, 4.519, 10.393], [2.064, 2.247, 7.277], [4.922, 0.519, 7.859], [7.495, 1.472, 10.6], [10.311, 8.581, 6.267], [8.949, 4.845, 6.018], [3.718, 6.763, 8.724], [1.791, 6.944, 12.94], [8.616, 8.605, 12.688], [8.461, 4.67, 8.851], [4.685, 0.851, 9.41], [1.906, 10.106, 6.721], [2.13, 1.106, 6.144], [8.742, 0.645, 15.098], [5.07, 1.144, 6.359], [5.334, 5.141, 7.376], [4.742, 9.604, 11.885], [6.039, 8.654, 12.026], [6.021, 1.584, 9.939], [7.691, 5.95, 9.354], [7.746, 10.481, 5.746], [3.649, 1.097, 5.56], [9.071, 6.394, 5.513], [5.159, 4.766, 9.958], [4.795, 3.422, 12.293], [9.815, 1.931, 7.245], [0.899, 1.515, 5.146], [4.996, 0.465, 12.815], [9.45, 4.824, 7.575], [9.256, 0.728, 8.184], [8.181, 7.773, 7.673], [7.981, 8.925, 5.306], [3.907, 5.775, 11.95], [7.68, 2.726, 11.557], [8.751, 1.072, 5.029], [2.044, 8.321, 12.103], [8.185, 8.342, 10.221], [1.082, 3.14, 9.651], [8.88, -0.623, 20.17], [7.149, 7.731, 23.502], [5.631, 6.328, 18.722], [8.899, 5.147, 22.403], [5.396, -0.105, 22.4], [3.642, 3.519, 19.746], [5.396, 5.144, 22.404], [5.324, 7.575, 20.264], [7.054, 3.35, 19.782], [3.15, -0.507, 18.053], [8.895, 0.752, 18.526], [7.473, 2.177, 17.889], [1.895, 9.026, 23.871], [8.724, 2.158, 20.1], [0.152, 3.738, 21.923], [1.916, 4.902, 20.172], [0.148, 7.734, 23.502], [1.896, 5.145, 22.407], [0.144, 8.988, 21.918], [1.969, -0.349, 20.29], [1.955, 2.366, 20.155], [3.645, 8.983, 21.916], [0.148, 2.482, 23.504], [7.148, 1.008, 22.112], [1.895, 1.332, 23.928], [5.369, 4.932, 20.22], [8.891, 5.86, 18.072], [2.981, 4.937, 14.178], [8.83, 4.763, 20.151], [8.899, 6.583, 23.93], [1.49, 1.18, 16.578], [5.396, 9.024, 23.873], [6.973, 8.889, 19.866], [0.148, 6.264, 22.112], [6.78, 7.394, 16.31], [2.105, 4.763, 16.639], [8.895, 9.024, 23.877], [3.825, 8.949, 19.768], [8.898, -0.104, 22.402], [3.648, 7.731, 23.501], [0.469, 8.642, 19.915], [1.897, 6.585, 23.931], [5.418, -0.348, 20.274], [4.783, -0.698, 15.708], [7.149, 8.981, 21.917], [3.646, 6.258, 22.115], [9.513, 0.055, 16.442], [6.98, 4.732, 18.16], [2.248, 7.629, 19.726], [7.062, 3.438, 16.38], [0.147, 1.016, 22.109], [1.865, 1.029, 18.603], [3.79, 5.71, 18.073], [7.148, 6.258, 22.113], [8.894, 3.774, 23.874], [1.649, 6.005, 18.472], [0.266, -0.71, 18.297], [10.578, 4.634, 18.219], [5.397, 1.332, 23.926], [3.644, 3.731, 21.921], [10.502, 3.423, 19.858], [5.284, 2.448, 19.768], [7.145, 3.732, 21.918], [3.646, 1.009, 22.113], [5.395, 3.773, 23.876], [3.646, 2.48, 23.504], [8.899, 1.332, 23.93], [1.894, -0.103, 22.399], [5.292, 4.544, 16.066], [5.398, 6.583, 23.927], [7.148, 2.48, 23.502], [1.897, 3.775, 23.883], [10.54, 1.906, 18.495], [3.908, 7.264, 15.597], [4.841, 2.118, 13.594], [1.695, 7.668, 17.135], [3.034, 2.682, 17.894], [6.137, 2.443, 14.808], [7.381, -0.246, 15.212], [7.551, 7.154, 19.016], [3.285, 8.916, 16.424], [9.53, 7.432, 16.952], [5.854, 7.959, 9.1], [4.963, 8.32, 17.955], [10.168, 8.455, 14.661], [3.312, 2.217, 14.683], [9.153, 4.456, 13.294], [7.315, -0.651, 18.049], [10.362, 6.909, 19.246], [9.482, 3.809, 14.794], [0.155, 8.796, 16.42], [3.716, 5.467, 15.873], [1.86, -0.991, 15.478], [8.173, 4.329, 11.924], [0.605, 3.299, 15.058], [2.07, 2.78, 16.002], [8.66, 4.641, 16.198], [6.432, 9.122, 16.461]]}, "run_times": ["melt and quench of 2 cells with the learned potential PET-MAD, 64 runs (170 atoms): 2,696 to 5,265 s each on 4 vCPUs (AMD EPYC, Intel Xeon).", "r²SCAN relaxation, 128 runs (170 atoms): 122 to 1,030 s each on 16 vCPUs (AMD EPYC, Intel Xeon).", "HSE06 single point, 4 runs (170 atoms): 577 to 1,175 s each on 16 vCPUs (Intel Xeon)."]}